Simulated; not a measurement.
{"formula": "SnTaO3", "space_group": "C2", "property": "point defect", "of": {"defect": "O vacancy", "site": ["O", "4c", 0.0486, 0.3298, 0.3336]}, "method": {"name": "r²SCAN supercell at one k-point, searched from several starting structures in PBEsol, corrected for its size, and set against HSE06's band edges", "program": "VASP 6.6.1, with our DFT code for the band edges and the permittivity, and pydefect 0.10.1 for the correction", "known_error": "Seven anion vacancies' levels were 0.6 eV from measured ones on average; formation energies were 0.5 eV off for Schottky and Frenkel pairs, nearly all in halides, and a like calculation of neutral oxygen vacancies was 0.8 eV off; those tests had no host whose gap r²SCAN closes."}, "notes": ["The values leave out spin–orbit coupling."], "caution": "Some of these results are doubtful; see the notes after them.", "structure": {"cell": {"a": 5.303, "b": 9.185, "c": 7.049, "beta": 103.35}, "sites": [["Sn", "2a", 0, 0, 0], ["Sn", "2a", 0, 0.3326, 0], ["Ta", "2b", 0, 0.1632, 0.5], ["Ta", "2b", 0, 0.5016, 0.5], ["O", "4c", 0.0486, 0.3298, 0.3336], ["O", "4c", 0.1436, 0.0267, 0.3299], ["O", "4c", 0.1517, 0.6284, 0.3395]], "relaxed_in": "r²SCAN", "starting_structure": "a calculated one from the Alexandria database"}, "values": {"stable_charges": [2, 1, 0], "transition_levels": [{"charges": "+2/+1", "above_valence_band_eV": 0.06, "below_conduction_band_eV": 0.0, "kind": "shallow donor"}, {"charges": "+1/0", "above_valence_band_eV": 0.06, "below_conduction_band_eV": 0.0, "kind": "shallow donor"}], "formation_energy_with_fermi_level_at_valence_band_top_eV": {"+2": 0.18, "+1": 0.24, "0": 0.3}, "formation_energy_with_fermi_level_in_mid_gap_eV": 0.24, "growth_for_these_energies": {"favours_the_defect": "most", "chemical_potentials_from_elements_at_0_K_eV": {"O": -3.06}, "in_equilibrium_with": ["the phases into which the crystal would decompose, in its place", "elemental Sn", "solid SnTa₂O₆ from the Materials Project", "solid Ta₂O₅ (structure by analogy)"]}, "opposite_growth": {"chemical_potentials_from_elements_at_0_K_eV": {"O": -2.8}, "in_equilibrium_with": ["the phases into which the crystal would decompose, in its place", "elemental Sn", "solid SnO₂ from the Materials Project"], "adds_to_formation_energy_eV": 0.25}}, "ground_state": {"method": "r²SCAN", "program": "our DFT code", "energy_above_hull_meV_per_atom": 108, "magnetic_order": "none"}, "notes_on_the_results": {"notes": ["Charges from +2 to −2 were calculated, in a supercell of 60 atoms whose images lie 9.7 Å apart. There, at one mean-value k-point, away from Γ, VASP relaxed 14 defect structures with PBEsol, and then, with r²SCAN, the best at each charge that the defect held. A relaxation stops, often at its first step in the second functional, once it is predicted to gain under 4 meV more in the first or 8 meV in the second, and that gain is counted. One that runs out of steps may have up to 50 meV left. The size correction (after Kumagai and Oba) uses a static permittivity of 34 to 53 by axis, from our DFT code's perturbation theory with r²SCAN. That functional gives this crystal next to no gap, so the permittivity is a rough one, from a coarse k-mesh that avoids the points of high symmetry. Of three sites it is on the one that is lowest at a charge of 0, by 0.07 and 0.41 eV in PBEsol. Its other charges were started only there, and on another site its levels may differ.", "Aligned by the mean electrostatic potential, HSE06's valence-band top lies 0.12 eV below r²SCAN's, and its conduction-band bottom 0.08 eV below r²SCAN's, whose gap is 0.02 eV with the supercell's settings. Since its bands meet or nearly do, r²SCAN's edges needn't be the same states as HSE06's, so whatever rests on them is rough. Unless it is said below, a deep level stays put while those edges move, so its depth changes by that edge's shift.", "The level (+2/+1) is shallow: no deeper state of its electron was found by a search that began in PBEsol, and a hydrogen-like model with a calculated band mass of 0.11 free-electron masses binds it by under 0.01 eV. The level (+1/0) is shallow: no deeper state of its electron was found by a search that began in PBEsol, and a hydrogen-like model with a calculated band mass of 0.11 free-electron masses binds it by under 0.01 eV.", "At a charge of +2, its 2 nearest Ta (at first 1.98 to 2.02 Å away) move about 0.3 Å outwards, and its nearest Sn (at first 2.31 Å away) moves about 0.2 Å outwards.", "These energies put the crystal 108 meV per atom above its competing phases of other formulas, so it is taken as level with them, which narrows the chemical potentials' range or fixes them.", "No search was made for a distortion that traps its electron on the host's atoms, and one so light is taken to stay free.", "With the Fermi level at the valence-band top, the formation energy is 5.18 eV at a charge of −2. By these runs that charge is never stable, and in a larger cell the defect may not keep it.", "O₂ is taken as no richer than at 1000 K and 1 bar, and all else is at 0 K. No growth is in equilibrium with so unstable a crystal. Its own atoms' chemical potentials are on average 0.11 eV higher than those that are used, and one element's may be many times that, which would shift the formation energies, but not the levels.", "The level (+2/+1) lies so near the valence-band top that the charge +2 may not be stable. The level (+1/0) lies so near the valence-band top that the charge +1 may not be stable. With so narrow a gap in r²SCAN the bands are far from parabolic, so the band mass is rough, and so is a shallow level's depth.", "The remaining notes are on the crystal's structure and ground state.", "The ground state's bands, in r²SCAN, touch or overlap only slightly, and that functional can close a real gap."]}, "run_times": {"this_property": ["Our DFT code, r²SCAN single point (10 atoms, 75 k-points): 5 s on 4 vCPUs (AMD EPYC 9R45).", "Our DFT code, HSE06 single point with band energies, 6 runs (10 atoms, 80 k-points): from 72 s (bands at 1 k-point) to 3.9 min (bands at 10 k-points) on 16 vCPUs, summing to 16 min.", "Our DFT code, HSE06 single point (10 atoms, 80 k-points): 64 s on 16 vCPUs (AMD EPYC).", "Our DFT code, r²SCAN single point with band energies (10 atoms, 147 k-points, bands at 4 k-points): 10 s on 4 vCPUs (AMD EPYC).", "Our DFT code, r²SCAN DFPT permittivity and Born charges with their ground state (10 atoms, 45 k-points): 6.4 min on 4 vCPUs (Intel Xeon 6975P-C).", "Our DFT code, r²SCAN DFPT Γ-point phonons with their ground state (10 atoms, 45 k-points): 38 min on 4 vCPUs (Intel Xeon Platinum 8488C).", "pydefect, finite-size charge corrections, 12 runs: 3 to 5 s each on 4 vCPUs (AMD EPYC), summing to 43 s.", "Its runs, timed or not, include those on the perfect crystal, and any on an element, but not those behind its hull of competing phases."]}}